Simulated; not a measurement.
{"formula": "Cu2MgIn2S5", "space_group": "Cm", "property": "surface energy and band edges", "of": {"face": "(0 0 1)", "terminations": ["half a plane of S, with half a plane of Cu at 0.08 Å and S at 0.91 Å beneath it as cut", "half a plane of Cu, with half a plane of S at 0.08 Å and In at 0.98 Å beneath it as cut"]}, "method": {"name": "r²SCAN on a slab", "program": "dft"}, "notes": ["The cut isn't flat, but goes round some atoms.", "The cut breaks 7.4 Cu–S (2.31 to 2.35 Å) and 4.9 In–S (2.46 to 2.52 Å) bonds per nm², for the two new faces together.", "The slab's two sides differ, so its energy and stress are their means, and any pair of numbers is in the order of the terminations.", "The slab is bare and stoichiometric. A learned potential (PET-OMat) chose its cut.", "The remaining notes are on the crystal's structure and ground state.", "r²SCAN puts Cu's and Ag's filled d levels too high, so such a compound's gap is typically 0.6 to 1.1 eV too narrow, and can close."], "caution": "Some of these results are doubtful; see the notes after them.", "structure": {"cell": {"a": 20.493, "b": 3.955, "c": 5.513, "beta": 105.53}, "sites": [["Cu", "2a", 0, 0, 0], ["Cu", "2a", 0.1956, 0, 0.1993], ["Mg", "2a", 0.4039, 0, 0.4137], ["In", "2a", 0.596, 0, 0.6058], ["In", "2a", 0.7974, 0, 0.8161], ["S", "2a", 0.0983, 0, 0.3319], ["S", "2a", 0.2946, 0, 0.5332], ["S", "2a", 0.4984, 0, 0.7833], ["S", "2a", 0.6975, 0, 0.9841], ["S", "2a", 0.904, 0, 0.1547]], "relaxed_in": "r²SCAN", "starting_structure": "a calculated one, made by putting other elements into a structure from the Materials Project or the Crystallography Open Database and relaxing it with the learned potential PET-OMat", "slab": {"atoms": 80, "thickness_A": 21.2, "surface_cell": {"a": 7.91, "b": 10.44, "gamma": 79.1}}}, "values": {"mean_surface_energy_J_per_m2": null, "ionisation_energy_eV": null, "electron_affinity_eV": null}, "ground_state": {"method": "r²SCAN", "program": "dft", "energy_above_hull_meV_per_atom": 23, "magnetic_order": "none"}, "notes_on_the_results": {"notes": ["As cut, the slab seems to have an electric field inside, from a polar cut or from charge that passes between its sides, and it wasn't relaxed. Another termination of this face needn't have one. Such a field tilts a slab's levels, and makes its energy depend on its thickness. So its figures are unreliable, and none is given as a value."], "on_the_method": {"known_error": "None applies, since it gives no value."}}, "run_times": {"this_property": ["The learned potential PET-OMat, first guess at the structure, which DFT may not use (10 atoms): 9 s on 4 vCPUs (Intel Xeon).", "The learned potential PET-OMat, screening and relaxations of candidate slabs, 5 runs (at most 128 atoms): from 34 s (1 face) to 6.3 min (15 faces) on 16 vCPUs, summing to 11 min.", "r²SCAN single point, 26 runs: from 10 s (20 atoms, 84 k-points) to 5.5 min (80 atoms, 42 k-points, cell with vacuum) on 16 vCPUs, summing to 50 min.", "r²SCAN single point, 2 runs (10 atoms, 192 k-points): 22 to 30 s each on 4 vCPUs (AMD EPYC).", "r²SCAN single point, 2 runs: 42 s (10 atoms, 162 k-points) and 2.1 min (60 atoms, 9 k-points, cell with vacuum) on 4 vCPUs.", "r²SCAN single point, 2 runs: 12 s (20 atoms, 84 k-points) and 43 s (10 atoms, 980 k-points) on 16 vCPUs (AMD EPYC).", "r²SCAN relaxation in a fixed cell (60 atoms, 6 k-points, cell with vacuum, 5 steps): 60 s on 16 vCPUs (AMD EPYC).", "r²SCAN relaxation in a fixed cell, 4 runs (cell with vacuum): from 85 s (60 atoms, 20 k-points, 5 steps) to 3.9 min (80 atoms, 20 k-points, 8 steps) on 16 vCPUs, summing to 9.8 min.", "r²SCAN single point with band energies, 2 runs (cell with vacuum): 2.0 min (90 atoms, 9 k-points, bands at 14 k-points) and 5.0 min (80 atoms, 42 k-points, bands at 17 k-points) on 16 vCPUs (AMD EPYC).", "r²SCAN single point with band energies, 2 runs (10 atoms, 100 k-points, bands at 1 k-point): 11 to 16 s each on 4 vCPUs.", "HSE06 single point, 3 runs: from 26 s (10 atoms, 100 k-points) to 5.5 min (60 atoms, 4 k-points, cell with vacuum) on 16 vCPUs, summing to 10 min.", "Together these used 24 vCPU-hours.", "These runs were for 8 cuts of its faces together."]}}